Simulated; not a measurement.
{"formula": "Sr14Sn3As12", "space_group": "R3", "property": "electric field gradients and quadrupole couplings", "method": {"name": "r²SCAN+rVV10", "program": "dft", "known_error": "In our tests on 74 crystals, 83 quadrupole couplings of various elements lay typically 10% from the measured ones, and within 25% four times in five, though small ones can be far off."}, "notes": ["The gradients are for atoms at rest. Vzz is the tensor's principal value of largest size. A coupling is the size of eQVzz/h, for the isotope's tabulated quadrupole moment Q (Stone, IAEA, INDC(NDS)-0833, 2021). A site's number counts its element's sites in the structure's order.", "Spin–orbit coupling is left out, which can move the gradients at and beside Sn. In our tests it moved some heavy elements' by next to nothing, and Bi's in Bi₂Se₃ by over half.", "The remaining notes are on the crystal's structure and ground state.", "The gap in r²SCAN+rVV10 is typically 20 to 30% too narrow, by our tests."], "structure": {"cell": {"a": 13.058, "c": 17.267}, "sites": [["Sr", "3a", 0, 0, 0], ["Sr", "3a", 0, 0, 0.2139], ["Sr", "9b", 0.0423, 0.4435, 0.8244], ["Sr", "9b", 0.046, 0.5951, 0.5825], ["Sr", "9b", 0.0476, 0.5972, 0.0881], ["Sr", "9b", 0.0721, 0.4771, 0.3423], ["Sn", "3a", 0, 0, 0.4011], ["Sn", "3a", 0, 0, 0.5653], ["Sn", "3a", 0, 0, 0.792], ["As", "9b", 0.1605, 0.7094, 0.768], ["As", "9b", 0.1671, 0.4629, 0.0086], ["As", "9b", 0.1694, 0.7205, 0.2627], ["As", "9b", 0.1705, 0.4564, 0.5278]], "relaxed_in": "r²SCAN+rVV10", "starting_structure": "a calculated one from the Materials Project"}, "values": {"sites": {"Sr1": {"Vzz_1e21_V_per_m2": -1.04, "asymmetry": 0.0, "isotope": "87Sr", "quadrupole_coupling_size_MHz": 7.63, "highest_NQR_line_MHz": 1.27}, "Sr2": {"Vzz_1e21_V_per_m2": -2.87, "asymmetry": 0.0, "isotope": "87Sr", "quadrupole_coupling_size_MHz": 21.2, "highest_NQR_line_MHz": 3.53}, "Sr3": {"Vzz_1e21_V_per_m2": 4.23, "asymmetry": 0.55, "isotope": "87Sr", "quadrupole_coupling_size_MHz": 31.2, "highest_NQR_line_MHz": 5.07}, "Sr4": {"Vzz_1e21_V_per_m2": -2.78, "asymmetry": 0.45, "isotope": "87Sr", "quadrupole_coupling_size_MHz": 20.5, "highest_NQR_line_MHz": 3.37}, "Sr5": {"Vzz_1e21_V_per_m2": -4.19, "asymmetry": 0.7, "isotope": "87Sr", "quadrupole_coupling_size_MHz": 30.9, "highest_NQR_line_MHz": 4.94}, "Sr6": {"Vzz_1e21_V_per_m2": -5.56, "asymmetry": 0.61, "isotope": "87Sr", "quadrupole_coupling_size_MHz": 41.0, "highest_NQR_line_MHz": 6.63}, "Sn1": {"Vzz_1e21_V_per_m2": -8.58, "asymmetry": 0.0}, "Sn2": {"Vzz_1e21_V_per_m2": 3.23, "asymmetry": 0.0}, "Sn3": {"Vzz_1e21_V_per_m2": -11.3, "asymmetry": 0.0}, "As1": {"Vzz_1e21_V_per_m2": 3.22, "asymmetry": 0.39, "Vzz_axis": "at 80° to its shortest bond (to Sr)", "isotope": "75As", "quadrupole_coupling_size_MHz": 24.2, "highest_NQR_line_MHz": 12.4}, "As2": {"Vzz_1e21_V_per_m2": 22.0, "asymmetry": 0.13, "Vzz_axis": "towards a neighbouring Sn", "isotope": "75As", "quadrupole_coupling_size_MHz": 166, "highest_NQR_line_MHz": 83.1}, "As3": {"Vzz_1e21_V_per_m2": 22.9, "asymmetry": 0.23, "Vzz_axis": "towards a neighbouring Sn", "isotope": "75As", "quadrupole_coupling_size_MHz": 172, "highest_NQR_line_MHz": 86.8}, "As4": {"Vzz_1e21_V_per_m2": 15.6, "asymmetry": 0.42, "Vzz_axis": "towards a neighbouring Sn", "isotope": "75As", "quadrupole_coupling_size_MHz": 117, "highest_NQR_line_MHz": 60.4}}}, "ground_state": {"method": "r²SCAN+rVV10", "program": "dft", "energy_above_hull_meV_per_atom": 0, "magnetic_order": "none"}, "notes_on_the_results": {"notes": ["By Löwdin's projections, As2's p orbital along the axis of Vzz holds 1.07 electrons, and the two across it 1.44 each on average; As3's p orbital along the axis of Vzz holds 1.07 electrons, and the two across it 1.44 each on average; As4's p orbital along the axis of Vzz holds 1.15 electrons, and the two across it 1.41 each on average. These counts move charge from anions to cations, so they compare only between sites with like neighbours, and to about 0.03 electron. In our tests such counts followed large changes of a gradient, but not always those of about 10%."]}, "run_times": {"this_property": ["r²SCAN+rVV10 single point with electric field gradients (29 atoms, 54 k-points): 22 s on 16 vCPUs (AMD EPYC).", "r²SCAN+rVV10 single point (29 atoms, 54 k-points): 36 s on 16 vCPUs (AMD EPYC).", "Together these used 15 vCPU-minutes."]}}